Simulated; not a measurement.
{"formula": "Ca4Al6O12(SO4)", "space_group": "I-43m", "property": "refractive index and optical absorption", "method": {"name": "r²SCAN by independent particles, moved to HSE06's gap, without excitons, local fields, phonons or spin–orbit coupling", "program": "dft", "known_error": "In our tests on 54 crystals with direct gaps over 1.2 eV, it missed the refractive index measured below the gap by 3% on average, while Abbe numbers were about a quarter too high, and absorption near the edge was often only half the measured."}, "notes": ["The remaining notes are on the crystal's structure and ground state.", "The gap in r²SCAN is typically 20 to 30% too narrow, by our tests."], "structure": {"cell": {"a": 9.328}, "sites": [["Ca", "8c", 0.2356, 0.2356, 0.2356], ["Al", "12d", 0.25, 0.5, 0], ["S", "2a", 0, 0, 0], ["O", "8c", 0.0918, 0.0918, 0.0918], ["O", "24g", 0.157, 0.157, 0.5372]], "relaxed_in": "r²SCAN", "starting_structure": "a calculated one from the Alexandria database"}, "values": {"refractive_index_at_long_wavelengths": 1.55, "electronic_permittivity": 2.41, "refractive_index_at_589_nm": 1.56, "abbe_number": 61, "onset_of_direct_absorption_at_1_per_μm_eV": 6.66, "onset_above_band_gap_eV": 0.83, "onset_of_direct_absorption_at_10_per_μm_eV": 7.69, "direct_absorption_at_589_nm_per_μm": 0, "efficiency_of_an_ideal_solar_cell_0.5_μm_thick_by_direct_absorption_percent": 0.0}, "measured": ["Measured on Ca4Al6(SO4)O12 (ye'elimite, I4132): refractive index 1.568 (at 589 nm).", "Measured on Ca4Al6SO16 (cubic): refractive index 1.568."], "ground_state": {"method": "r²SCAN", "program": "dft", "energy_above_hull_meV_per_atom": 53, "magnetic_order": "none"}, "notes_on_the_results": {"notes": ["Every transition is moved up by 1.08 eV, which makes the least direct gap 5.83 eV, as in HSE06. That is also its band gap.", "The transition across r²SCAN's least direct gap, at Γ, is forbidden or nearly so: its Kane energy 2|p|²/m is under 0.01 eV. The first transition at that point whose mean Kane energy is 1 eV or more lies 1.02 eV higher.", "Direct absorption that is under 1 per μm, but can still matter in a thick piece, begins at the least direct gap of 5.83 eV.", "Up to 13 eV, the mean ε₂, smoothed by 0.1 eV, has peaks of 3.3 at 9.4 eV and 2.7 at 10.4 eV.", "The onsets share the error of HSE06's gap. In our tests on crystals other than halides to which it gave 4 to 6 eV, HSE06 missed 14 measured band gaps by 0.4 eV on average, nearly always too narrow, and 28 edges of absorption by as much, either way.", "The remaining notes are on the crystal's structure and ground state.", "Another structure of this formula, one from the Materials Project in space group Aem2, lies 43 meV per atom below the crystal."]}, "run_times": {"this_property": ["HSE06 single point with band energies (27 atoms, 3×3×3 k-mesh, bands at 3 k-points): 23 s on 16 vCPUs (AMD EPYC).", "r²SCAN single point with independent-particle optics (27 atoms, 4×4×4 k-mesh, 185 bands, k·p interpolation between the k-points): 51 s on 4 vCPUs (Intel Xeon).", "r²SCAN single point with independent-particle optics (27 atoms, 4×4×4 k-mesh, 1 k-point for the optics, 73 empty bands): 24 s on 4 vCPUs (Intel Xeon).", "Together these used 11 vCPU-minutes."]}}